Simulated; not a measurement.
{"formula": "AlGeI", "space_group": "Cmcm", "property": "one free layer's structure and bands, and the energy to peel it off the crystal", "method": {"name": "r²SCAN+rVV10, with HSE06 for the gap that is marked so", "program": "dft", "known_error": "In our tests its exfoliation energies lay within the wide scatter of measurements for three crystals and 35% under the one measurement for a fourth, the gaps of 11 monolayers were on average a fifth narrower than tunnelling spectra give on a substrate (which itself narrows them), and the ionisation energies of three dichalcogenides were within 0.15 eV of the usual values on a substrate, so that with the narrow gaps their affinities came out 0.4 to 0.6 eV too large, while wide-gap BN's ionisation energy was 1.5 eV too small. Those tests were all without HSE06."}, "notes": ["The layer's other figures leave out spin–orbit coupling.", "The shortest contact between the crystal's layers is I–I.", "The layer was relaxed with about 14 Å of vacuum between its images, keeping its symmetry, and wasn't tested for distortions or unstable vibrations. Its cell is converged to about 0.3% by its stress, with any steps made between relaxations in fixed cells.", "The space group and the ground state are the bulk crystal's, as are the sizes of the errors in the later notes, though their warnings about the method hold for the layer too."], "caution": "Some of these results are doubtful; see the notes after them.", "values": {"exfoliation_energy_meV_per_Å2": 13.9, "exfoliation_energy_meV_per_atom": 40, "layer_band_gap_eV": 0.74, "layer_gap_is_direct": true, "layer_valence_top_at": "Γ", "layer_conduction_bottom_at": "Γ", "layer_band_gap_hse06_eV": 1.08, "layer_band_gap_with_spin_orbit_eV": 0.73, "layer_ionisation_energy_eV": 4.03, "layer_electron_affinity_eV": 3.29, "layer_magnetic_order": "none", "layer_thickness_between_outermost_nuclei_Å": 7.54, "layer_strain_when_freed_percent": {"least": -0.2, "greatest": 0.0}, "layer_spacing_in_the_crystal_Å": 10.58, "shortest_contact_between_layers_Å": 4.23}, "structure": {"free_layer": {"layer_group_in_its_standard_setting": "pmma", "cell": {"a": 3.993, "b": 4.281, "gamma": 90.0}, "columns": ["element", "x", "y", "height_Å"], "atoms": [["Al", 0.25, 0.0, -1.933], ["Al", 0.75, 0.0, 1.933], ["Ge", 0.25, 0.5, -0.736], ["Ge", 0.75, 0.5, 0.736], ["I", 0.75, 0.0, -3.769], ["I", 0.25, 0.0, 3.769]], "relaxed_in": "r²SCAN+rVV10"}, "bulk_crystal": {"cell": {"a": 4.281, "b": 21.168, "c": 4}, "sites": [["Al", "4c", 0, 0.0912, 0.25], ["Ge", "4c", 0, 0.5347, 0.25], ["I", "4c", 0, 0.8222, 0.25]], "relaxed_in": "r²SCAN+rVV10", "starting_structure": "a calculated one from the Alexandria database"}}, "ground_state": {"method": "r²SCAN+rVV10", "program": "dft", "energy_above_hull_meV_per_atom": 24, "magnetic_order": "none"}, "notes_on_the_results": {"notes": ["Where the edges lie is less sure than the gap, since other valleys may come close.", "In HSE06, by the DFT code, at the same positions and without spin–orbit coupling, the layer's gap is 1.08 eV, direct or nearly so. The crystal's gap in HSE06 is 0.99 eV.", "In the DFT code's r²SCAN+rVV10, the layer's gap is 0.73 eV with spin–orbit coupling and 0.74 eV without.", "The remaining notes are on the crystal's structure and ground state.", "The crystal's relaxation began in space group P-1 with 6 atoms in the primitive cell, and ended within 0.03 Å of the higher symmetry of space group Cmcm.", "At its size, the gap in r²SCAN+rVV10 is typically 20 to 40% too narrow, by our tests, and can be under half the real one."]}, "run_times": {"this_property": ["r²SCAN+rVV10 single point, 5 runs (6 atoms): from 10 s (36 k-points, cell with vacuum) to 31 s (256 k-points) on 4 vCPUs (Intel Xeon), summing to 1.7 min.", "r²SCAN+rVV10 single point (6 atoms, 256 k-points): 10 s on 16 vCPUs (Intel Xeon).", "r²SCAN+rVV10 relaxation in a fixed cell, 4 runs (6 atoms, 64 k-points, cell with vacuum): from 24 s (2 steps) to 37 s (4 steps) on 4 vCPUs (Intel Xeon), summing to 2.0 min.", "r²SCAN+rVV10 single point with band energies, 2 runs (6 atoms, bands at 87 k-points, cell with vacuum): 9 s (60 k-points) and 11 s (64 k-points) on 16 vCPUs (Intel Xeon).", "r²SCAN+rVV10 single point with band energies, 2 runs (6 atoms, bands at 8 k-points, cell with vacuum): 20 s (60 k-points) and 27 s (64 k-points) on 4 vCPUs (Intel Xeon).", "HSE06 single point with band energies, 2 runs (6 atoms): 17 s (50 k-points, bands at 1 k-point) and 21 s (96 k-points, bands at 7 k-points) on 16 vCPUs (Intel Xeon).", "r²SCAN+rVV10+SOC single point with band energies (6 atoms, 36 k-points, bands at 11 k-points, cell with vacuum): 22 s on 16 vCPUs (Intel Xeon).", "Together these used 42 vCPU-minutes."]}}